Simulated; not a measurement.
{"formula": "IrAs2", "space_group": "P2_1/c", "property": "electric field gradients and quadrupole couplings", "method": {"name": "r²SCAN", "program": "dft", "known_error": "These runs use's own PAW data, which differ from the ground state's."}, "notes": ["The gradients are for atoms at rest. Vzz is the tensor's principal value of largest size. A coupling is the size of eQVzz/h, for the isotope's tabulated quadrupole moment Q (Stone, IAEA, INDC(NDS)-0833, 2021). A site's number counts its element's sites in the structure's order.", "Spin–orbit coupling is left out, which can move the gradients at and beside Ir. In our tests it moved some heavy elements' by next to nothing, and Bi's in Bi₂Se₃ by over half."], "values": {"sites": {"Ir": {"Vzz_1e21_V_per_m2": 17.4, "asymmetry": 0.65, "Vzz_axis": "at 54° to its shortest bond (to As)", "isotope": "191Ir", "quadrupole_coupling_size_MHz": 343, "highest_NQR_line_MHz": 183}, "As1": {"Vzz_1e21_V_per_m2": -13.5, "asymmetry": 0.44, "isotope": "75As", "quadrupole_coupling_size_MHz": 102, "highest_NQR_line_MHz": 52.6}, "As2": {"Vzz_1e21_V_per_m2": 9.46, "asymmetry": 0.73, "isotope": "75As", "quadrupole_coupling_size_MHz": 71.1, "highest_NQR_line_MHz": 38.6}}}, "structure": {"cell": {"a": 6.09, "b": 6.096, "c": 6.189, "beta": 112.88}, "sites": [["Ir", "4e", 0.2275, 0.0004, 0.2086], ["As", "4e", 0.1616, 0.1291, 0.8162], ["As", "4e", 0.3456, 0.6256, 0.1265]], "relaxed_in": "r²SCAN", "starting_structure": "a measured one from the Crystallography Open Database"}, "ground_state": {"method": "r²SCAN", "program": "dft", "energy_above_hull_meV_per_atom": 0, "magnetic_order": "none"}, "notes_on_the_results": {"notes": ["By Löwdin's projections in the DFT code, Ir's d orbitals hold 7.97 electrons, and dxy + dx²−y² − (dxz + dyz)/2 − dz² is +0.07, with z along the axis of Vzz. These counts move charge from anions to cations, so they compare only between sites with like neighbours, and to about 0.03 electron. A positive imbalance makes Vzz more positive, but uneven p orbitals, which aren't counted, often outweigh it.", "The gradient at Ir is less sure than the known error says.", "The remaining notes are on the crystal's structure and ground state.", "At its size, the gap in r²SCAN is typically 20 to 40% too narrow, by our tests, and can be under half the real one."]}, "run_times": {"this_property": ["r²SCAN single point with electric field gradients (12 atoms, 180 k-points): 39 s on 4 vCPUs (Intel Xeon).", "r²SCAN single point (12 atoms, 180 k-points): 41 s on 4 vCPUs (Intel Xeon).", "Together these used 5.3 vCPU-minutes."]}}